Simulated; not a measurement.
{"property": "migration barrier of a dopant or an impurity", "host": "Al2O3", "host_structure": "θ-phase", "guest": "Li", "defect": "interstitial Li", "charge": 1, "unpaired_electrons": 0, "choice_of_charge": "Only this charge was tried. It needn't be the stable one at a given Fermi level.", "definition": "The highest point of the lowest path that was found on which the guest can travel without end in at least one direction, counted from the defect's lowest form (a form is a relaxed local minimum), at a fixed charge and spin. As for diffusion in equilibrium, the path needn't pass through that form, though a guest that starts there has to get out of it first. The guest may take a host atom's site while that atom stays beside it (within 3.3 Å for the lowest form, unless the path has a lower one, and about 4.7 Å on the way, or 0.3 Å more in the larger cell). It leaves out the energy to form the defect, and any trapping at others.", "method": "Plane-wave PAW DFT in our DFT code, on the host's r²SCAN lattice, with the supercell fixed and all atoms free. Forms were relaxed from many starts and joined by climbing-image elastic bands, in r²SCAN at 420 eV, in 100 sites with one mean-value k-point. The search then went on from its low forms and hops in 240 sites with the Γ point. In all it took 96 relaxations and 51 bands in r²SCAN. r²SCAN's barrier is from single points on the deciding structures, at 520 eV with one mean-value k-point. HSE06's adds to each of those the change from r²SCAN to HSE06 in the 100-site cell, where both relaxed the forms and the bands. HSE06 had no search of its own. The barrier has no spin polarisation. Single points at 420 eV, with the searches' k-points, then tested the lowest form and the highest saddle against r²SCAN's triplet and, if that lay under 2.5 eV above, against a start with opposite spins. Warnings about magnetism can come from those. A charged cell has a uniform background, and no correction, which would nearly cancel in a barrier. There is no zero-point, thermal, spin–orbit or added dispersion term.", "known_errors": "Against measured barriers of interstitials, r²SCAN missed 13 in covalent semiconductors, mostly silicon, by 0.11 eV on average (at worst 0.75 too low); 5 of H, Li and He in TiO₂, SnO₂ and In₂O₃ by 0.42 eV on average (at worst 1.15 too low); and 10 loosely measured ones, most in nitrides, by 0.43 eV on average (at worst 1.15 too low). HSE06 did about as well. None was of a halogen or in HfO₂, ZrO₂ or Al₂O₃, and a measured barrier can include trapping or be along a harder direction. The search can miss a lower form or path. A second one, with other random starts and twice the effort, moved 3 of 97 barriers by over 0.1 eV. VASP, on the same structures, came within 0.02 eV of 18 r²SCAN barriers of closed-shell defects in hosts with a gap, on average, and 0.11 at worst.", "migration_barrier_eV": {"r2SCAN": 0.38, "HSE06": 0.37}, "r2SCAN_barrier_is_for_travel": "along [0 1 0]", "directions": {"about": "These are r²SCAN's as relaxed, and those by extent count from form A. Directions and planes are in the conventional cell, and stand for their equivalents, which together may span more dimensions than one path does. All but the lowest had a lighter search, and so are upper bounds.", "r2SCAN_barriers_by_extent_of_travel_eV": {"along [0 1 0]": 0.38, "within the (2 0 -1) plane": 1.32, "in all three dimensions": 1.85}}, "path": {"about": "Structures and energies here are r²SCAN's as relaxed, before the final single points, and energies count from form A. A letter stands for all of a form's copies by symmetry, and a hop may be taken either way. Up to five of the lowest forms are listed, with those on the path. Other atoms than those named may lie well off their sites.", "forms": {"A": {"r2SCAN_energy_eV": 0.0, "is": "Li between the sites. Nearest to the guest are 3 O at 1.71 to 1.81 Å."}, "B": {"r2SCAN_energy_eV": 0.36, "is": "Li between the sites. Nearest to the guest are 4 O at 1.75 to 1.92 Å and 1 Al at 2.19 Å."}, "C": {"r2SCAN_energy_eV": 0.55, "is": "Li between the sites. Nearest to the guest are 6 O at 1.85 to 1.99 Å and 2 Al at 2.03 Å."}, "D": {"r2SCAN_energy_eV": 0.6, "is": "Li between the sites. Nearest to the guest are 6 O at 1.94 to 1.95 Å and 2 Al at 2.05 Å."}, "E": {"r2SCAN_energy_eV": 0.65, "is": "Li between the sites. Nearest to the guest are 5 O at 1.73 to 2.09 Å."}}, "hops": [{"hop": 1, "between": ["A", "A"], "largest_moves": "Li by 1.5 Å", "r2SCAN_energies_along_it_eV": [0.0, 0.14, 0.38, 0.15, 0.0], "is_the_highest": true}], "a_sequence_of_hops_that_repeats": [1], "at_the_highest_saddle": "Nearest to the guest are 2 O at 1.67 to 1.71 Å."}, "r2SCAN_as_relaxed_by_sites_in_the_supercell_eV": {"100": 0.37, "240": 0.38, "100, for the larger cell's form and saddle": 0.37}, "structures": {"about": "The cells are the host's r²SCAN ones. The atoms are those within 4.5 Å of the guest, in Å from it, as r²SCAN relaxed them. The saddle needn't lie beside the lowest form.", "space_group": "C2/m (12)", "conventional_cell_ang": [[11.807, 0.0, 0.0], [0.0, 2.909, 0.0], [-1.365, 0.0, 5.451]], "supercell_ang": [[2.729, 8.728, -10.903], [2.729, -8.728, -10.903], [-13.171, 0.0, 5.451]], "lowest_form": ["Li 0.00 0.00 0.00", "O -1.58 0.00 0.65", "O 1.05 1.41 -0.43", "O 1.05 -1.41 -0.43", "O -0.55 0.00 -2.13", "Al 1.44 0.00 -1.73", "Al -2.04 0.00 -1.09", "Al 1.50 1.49 1.30", "Al 1.50 -1.49 1.30", "O 0.10 1.43 2.43", "O 0.10 -1.43 2.43", "O 2.37 0.00 1.55", "Al -1.78 1.47 1.86", "Al -1.78 -1.47 1.86", "O -1.44 2.90 0.71", "O -1.44 -2.90 0.71", "O 3.20 0.00 -1.29", "O -2.83 1.51 -1.32", "O -2.83 -1.51 -1.32", "Al 1.31 2.91 -1.59", "Al 1.31 -2.92 -1.59", "Al -1.84 2.92 -1.00", "Al -1.84 -2.92 -1.00", "O 1.47 1.44 -2.96", "O 1.47 -1.44 -2.96", "O -0.52 2.88 -2.22", "O -0.52 -2.88 -2.22", "O -1.90 0.00 3.18", "Al -0.05 0.00 3.82", "Al -0.39 1.46 -3.58", "Al -0.39 -1.46 -3.58", "O 2.36 2.96 1.54", "O 2.36 -2.96 1.54", "O -3.60 1.46 1.52", "O -3.60 -1.46 1.52", "O 3.14 2.90 -1.27", "O 3.14 -2.90 -1.27", "Al 4.12 1.47 -0.98", "Al 4.12 -1.47 -0.98", "O 0.98 4.35 -0.47", "O 0.98 -4.35 -0.47"], "highest_saddle": ["Li 0.00 0.00 0.00", "O 1.46 -0.76 -0.32", "O -1.34 0.75 0.75", "O -0.31 0.66 -1.99", "Al -1.83 0.78 -0.99", "Al 1.67 0.74 -1.57", "Al 1.82 -0.76 1.43", "O 1.26 2.11 -0.36", "O -1.17 -2.11 0.77", "O 0.36 -0.69 2.50", "Al -1.56 -0.72 1.98", "Al -1.62 -2.19 -0.92", "O -2.59 -0.76 -1.22", "O -0.27 -2.16 -2.10", "Al 1.68 2.18 1.35", "Al 1.60 -2.22 -1.51", "O 2.64 0.75 1.66", "Al -1.52 2.21 1.95", "O 0.33 2.16 2.54", "O 1.72 -0.71 -2.85", "Al -0.14 -0.74 -3.47", "O -2.60 2.28 -1.23", "O 3.46 0.73 -1.20", "O -1.65 0.72 3.28", "O -3.37 -0.73 1.62", "O 2.64 -2.25 1.66", "O 1.26 -3.64 -0.37", "O -1.18 3.64 0.81", "O 1.71 2.16 -2.87", "Al 0.20 0.74 3.92", "Al -1.58 3.67 -0.90", "Al -0.13 2.20 -3.50", "O -0.28 3.61 -2.13", "Al 1.55 3.62 -1.50", "Al 1.65 -3.66 1.33", "O 3.44 -2.20 -1.20", "O -1.64 -2.16 3.29", "O -3.36 2.20 1.62", "O -1.98 -0.73 -3.81", "Al -1.48 -3.62 1.93", "O 0.34 -3.61 2.56"]}, "warnings_in_any_run_including_those_set_aside": {"cutoff_below_recommended": "The cutoff of 420 eV is below the recommended 500 eV.", "neb_end_point": "The last end point is at least 0.035 eV higher than another geometry on the same side of the energy maximum, so the barrier from this end point is underestimated.", "barrier_in_doubt": "The path is highest at an end point, so it has no barrier, to the accuracy of force_tolerance.", "lost_moment": "An atom or the cell lost its initial magnetic moment."}, "run_times": ["a first look at one charge, with several r²SCAN relaxations side by side, in our DFT code (101 atoms): 124 s on 16 vCPUs (AMD EPYC).", "a stretch of the search, which is many r²SCAN relaxations and elastic bands, in our DFT code, 2 runs (101 to 241 atoms): 1,385 to 2,376 s each on 16 vCPUs (AMD EPYC).", "r²SCAN single point, in our DFT code, 2 runs (101 atoms): 17 s each on 16 vCPUs (AMD EPYC).", "r²SCAN single point, at the higher cutoff and on the finer mesh, in our DFT code, 2 runs (241 atoms): 37 to 44 s each on 16 vCPUs (AMD EPYC).", "relaxations in r²SCAN and then in HSE06, in our DFT code (101 atoms): 55 s on 16 vCPUs (AMD EPYC).", "elastic bands in r²SCAN and then in HSE06, with their ends' relaxations, in our DFT code (101 atoms): 210 s on 16 vCPUs (AMD EPYC).", "HSE06 single point, in our DFT code (101 atoms): 56 s on 16 vCPUs (AMD EPYC).", "r²SCAN single points that test a closed shell against spin-polarised states, in our DFT code, 3 runs (101 to 241 atoms): 39 to 84 s each on 16 vCPUs (AMD EPYC)."]}